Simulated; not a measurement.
{"formula": "SrZnIrO5", "space_group": "C2/c", "property": "Mössbauer parameters", "of": {"nucleus": "193Ir"}, "method": {"name": "r²SCAN", "program": "dft", "known_error": "These runs use the DFT code's usual PAW data, as the ground state did."}, "notes": ["The hyperfine field rests on the calculated magnetic order, leaves out its orbital and dipolar parts, which can be as large, and isn't given as a value. It has hardly been tested at this nucleus, and may be several times off.", "Spin–orbit coupling is left out, which can move the gradients at and beside Ir. In our tests it moved some heavy elements' by next to nothing, and Bi's in Bi₂Se₃ by over half.", "The gradients are those of the magnetic state, whose order, uneven filling of the orbitals or slight distortion can give a site a gradient or an asymmetry that the structure's symmetry forbids.", "The gradient at Ir depends on how its open d shell is filled, which spin–orbit coupling, left out here, can change. In our tests on four salts of Fe with nearly degenerate d orbitals, the splittings were mostly 1.6 to 3 times too large.", "The remaining notes are on the crystal's structure and ground state.", "With spin–orbit coupling a gap in r²SCAN is usually too narrow, so it needn't be nearer the real one than the gap without.", "The magnetic orders were compared without spin–orbit coupling, which is strong on Ir, and can change which is lowest.", "r²SCAN can choose the wrong magnetic order, or give one to a crystal that really has none."], "caution": "The crystal's structure or ground state is in some doubt; see the notes after the results.", "values": {"sites": {"Ir": {"isomer_shift_mm_per_s": 0.71, "quadrupole_splitting_mm_per_s": 1.98, "Vzz_1e21_V_per_m2": 12.7, "asymmetry": 0.28, "Vzz_axis": "towards a neighbouring O", "contact_hyperfine_field_T": null}}}, "structure": {"cell": {"a": 6.605, "b": 9.383, "c": 7.229, "beta": 111.18}, "sites": [["Sr", "4e", 0, 0.3392, 0.25], ["Zn", "4e", 0, 0.6876, 0.25], ["Ir", "4a", 0, 0, 0], ["O", "4e", 0, 0.069, 0.25], ["O", "8f", 0.1, 0.1883, 0.5923], ["O", "8f", 0.2021, 0.4419, 0.9364]], "relaxed_in": "r²SCAN", "starting_structure": "a calculated one from the Alexandria database"}, "ground_state": {"method": "r²SCAN", "program": "dft", "energy_above_hull_meV_per_atom": 29, "magnetic_order": "antiferromagnetic"}, "notes_on_the_results": {"notes": ["The parameters are for atoms at rest. Velocities are for the γ ray of 73 keV. The splitting has the sign of eQVzz, for the ground level's tabulated quadrupole moment Q of +751 mb (Stone, IAEA, INDC(NDS)-0833, 2021).", "At Ir the calculation gives a contact hyperfine field of size 86.0 T.", "By Löwdin's projections in the DFT code, Ir's d orbitals hold 6.54 electrons, and dxy + dx²−y² − (dxz + dyz)/2 − dz² is +0.02, with z along the axis of Vzz. These counts move charge from anions to cations, so they compare only between sites with like neighbours, and to about 0.03 electron. A positive imbalance makes Vzz more positive, but uneven p orbitals, which aren't counted, often outweigh it.", "The isomer shift is against Ir metal, from the density at the nucleus by a straight line that is fitted to the measured shifts of 7 sites. So few sites make the known error itself unsure, and five of them are complex ions, which we calculated in salts of our own choice.", "The remaining notes are on the crystal's structure and ground state.", "The ground state's band edges weren't searched for again with spin–orbit coupling, so its gap with that may be too wide.", "Without a U, the gap in r²SCAN of a compound with moments on an open d shell can be several times too narrow."]}, "run_times": {"this_property": ["r²SCAN single point with electric field gradients (32 atoms, 96 k-points, spin-polarised): 28 s on 16 vCPUs (Intel Xeon).", "r²SCAN single point (32 atoms, 96 k-points, spin-polarised): 40 s on 16 vCPUs (AMD EPYC).", "Together these used 18 vCPU-minutes."]}}